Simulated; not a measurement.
{"formula": "SmCuSi", "space_group": "P6_3/mmc", "property": "optical response and colour of a metal", "method": {"name": "r²SCAN", "program": "our DFT code", "known_error": "In our tests on 21 metals, its reflectance near 633 nm missed the measured one by 4 percentage points in the median, but by 19 to 28 in copper, TiN and AuAl₂, and in an earlier test by 38 in VN."}, "notes": ["The spectrum is that of independent particles, without local fields or spin–orbit coupling. The free electrons' damping isn't calculated, but taken as 0.1 eV. The transitions between bands are smeared by 0.1 eV, and their lifetimes, which would smooth peaks and dips, are left out.", "A reflectance is a flat surface's at normal incidence, and the colour is that of its mirror reflection in daylight. They and ε are means over polarisations. The film is free-standing and has that mean ε, and the sunlight is AM1.5G. The sphere is far smaller than the wavelength, and a value for a range is a mean over photon energy. The dip is the lowest clear local minimum from 390 to 750 nm, and its place is only rough.", "r²SCAN puts the filled d bands of Cu too high, so any transitions from them begin too low, in a true metal by some tenths of an eV. The 4f electrons of Sm are held in the core, so every transition from or to them is missing.", "The lowest plasmon is taken as the first energy at which ε₁ rises through zero with an ε₂ under 2, or under 5 if that zero is sharp. The strongest peak of energy loss can lie far higher. Over 8 eV ε₁ often grazes zero, so the plasmon can be many eV wide, and another zero could have counted. Its energy hasn't been tested against measurement.", "The remaining notes are on the crystal's structure and ground state.", "Sm is calculated as trivalent, with its 4f electrons held in the core, so their moment and levels are left out. Its PAW file is pslibrary's, regenerated with an added f projector that was set by agreement with VASP."], "caution": "The crystal's structure or ground state is in some doubt; see the notes after the results.", "structure": {"cell": {"a": 4.138, "c": 7.915}, "sites": [["Sm", "2a", 0, 0, 0], ["Cu", "2c", "1/3", "2/3", 0.25], ["Si", "2d", "1/3", "2/3", 0.75]], "relaxed_in": "r²SCAN", "starting_structure": "a measured one from the Crystallography Open Database"}, "values": {"unscreened_plasma_energy_of_free_electrons_eV": 2.86, "least_unscreened_plasma_energy_over_polarisations_eV": 1.67, "polarisation_of_plasmon_and_onset": "across c", "lowest_plasmon_eV": 14.64, "interband_onset_eV": null, "reflectance_percent": {"450 nm": 29, "550 nm": 36, "633 nm": 56, "650 nm": 57}, "permittivity_at_633_nm": {"ε1": -4.2, "ε2": 10}, "dip_in_reflectance": {"wavelength_nm": 460, "reflectance_percent": 28}, "interband_ε2": {"0.5 eV": 11, "0.75 eV": 25, "1 eV": 57, "1.25 eV": 34, "1.5 eV": 22, "2 eV": 9.2, "3 eV": 8.1, "5 eV": 11}, "plasmonic_quality_−ε1/ε2_at_633_nm": 0.41, "colour_CIELAB": {"L*": 69, "a*": 13, "b*": 12, "C*": 18}, "sunlight_absorbed_by_an_opaque_piece_percent": 48, "daylight_through_a_10_nm_film_percent": 49, "width_of_hyperbolic_range_eV": 0.11, "absorption_of_a_small_sphere_in_water_um2_per_um3": {"400 to 700 nm": 21, "700 to 1350 nm": 5.5}, "mean_interband_ε2_from_800_to_2500_nm": 32}, "ground_state": {"method": "r²SCAN", "program": "our DFT code", "energy_above_hull_meV_per_atom": 0, "magnetic_order_without_4f_moments": "none"}, "notes_on_the_results": {"notes": ["The free electrons' plasma energy is 2.86 eV (3.3 across c and 1.7 along c). The plasmon is given for light polarised across c, where the crystal conducts best. That polarisation's ε₁ first rises through zero at 0.54 eV, but with an ε₂ of 16 that is too damped to count as a plasmon. The lowest zero that is sharp, or has little loss, is the plasmon at 14.64 eV.", "Up to 8 eV, the mean ε₂ of the transitions between bands has local peaks of 58 at 1.0 eV and 12 at 3.9 eV. For light polarised across c, the ε₂ of the transitions between bands is already over 1 at 0.3 eV, the lowest energy that is looked at, so no onset is given. A clear window, in which it stays under 1 just above the plasmon, is looked for only where the plasmon lies under 5 eV.", "At 633 nm, depending on the polarisation, it reflects 59% across c and 49% along c, a contrast of 9 points by the unrounded values.", "Between 0.5 and 5 eV, a small sphere of it in water absorbs with its most prominent peak at 2.10 eV, where its cross-section for each volume is 30 μm² per μm³ and ε is −2.3 + 6.0i for the polarisation that absorbs most. By 5 eV that cross-section has risen further, to 45. The sphere's plasmon needs ε₁ near −3.5 and a small ε₂.", "From 0.32 eV to 0.43 eV the crystal is hyperbolic: ε₁ is negative for one polarisation and positive for another, and in both larger in size than ε₂. The loss matters least at 0.33 eV, where ε is −58 + 53i across c and 19 + 16i along c. Its lower end is set by the positive ε₁, and just beyond it ε is 16 + 17i along c. Its upper end is set by the negative ε₁, and just beyond it ε is −27 + 27i across c.", "The remaining notes are on the crystal's structure and ground state.", "Learned potentials relaxed some other structures of this formula and put them higher, and DFT didn't calculate them, so one may still be lower."]}, "run_times": {"this_property": ["Our DFT code, r²SCAN single point with independent-particle optics (6 atoms, 726 k-points, 45 empty bands): 7.2 min on 4 vCPUs (AMD EPYC)."]}}